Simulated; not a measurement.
{"series": "Ions by the loss of thf from M(CO)3(thf), in the gas", "what_changes": "the central atom, M", "about": "These values are gathered from the members' own records, and the series may have further members that aren't given here. A pair of members is compared in the methods that have both. The methods disagree on it if two put it in opposite orders, each by more than any stated margin, and it's otherwise too close to tell if one is within that margin. Signs are counted likewise. A percentage is null where the mean size is within the margin. Agreement between methods doesn't show that they're right.", "quantities": [{"quantity": "the threshold at 0 K of dissociative ionisation, in eV", "methods_and_checks": ["A threshold is the least energy that an electron has to bring for the parts at rest, with no barrier or resonance calculated, and a negative one means that the step gives out energy. Single points in PySCF, in a triple-zeta basis with diffuse functions (quadruple zeta for CCSD(T)), on ωB97X-D3(BJ) structures, with a shared spin–orbit shift and, unless the value is vertical, zero-point energy. A member may never have been made. Each ion has the lowest form that any start reached. Other isomers weren't searched for, and may lie lower. The check that follows covers only the members that are marked as within it. On 16 measured thresholds of dissociative ionisation (of halomethanes, three hydrides and three carbonyls), ωB97M-V is off by a mean of 0.25 eV (2.1%), which passes the limit of 3% that was set beforehand, as do its trends."], "members": [{"member": "e⁻ + Fe(CO)3(thf) → Fe(CO)3⁺ + THF + 2 e⁻", "note": "ωB97M-V lies 0.31 eV outside the other functionals' range for this value, so the main value is unsure. In smaller compounds of transition metals where it did so, CCSD(T) usually lay towards the others. In the reference determinant of B2GP-PLYP-D3(BJ), Fe(CO)3(thf) is a mixture of spins (⟨S²⟩ is 2.87, against 2.00 for a pure triplet), which makes B2GP-PLYP-D3(BJ) less sure.", "ωB97M-V": 7.63, "PBE0-D3(BJ)": 8.06, "r²SCAN-D4": 8.97, "B2GP-PLYP-D3(BJ)": 7.94}, {"member": "e⁻ + Ru(CO)3(thf) → Ru(CO)3⁺ + THF + 2 e⁻", "note": "ωB97M-V lies 0.33 eV outside the other functionals' range for this value, so the main value is unsure. In smaller compounds of transition metals where it did so, CCSD(T) usually lay towards the others.", "ωB97M-V": 8.37, "PBE0-D3(BJ)": 8.7, "r²SCAN-D4": 9.02, "B2GP-PLYP-D3(BJ)": 9.24}, {"member": "e⁻ + Ni(CO)3(thf) → Ni(CO)3⁺ + THF + 2 e⁻", "note": "The double hybrid lies 1.12 eV outside the other functionals' range for this value. Either side may be wrong, as where one determinant describes a species badly.", "ωB97M-V": 7.94, "PBE0-D3(BJ)": 8.23, "r²SCAN-D4": 9.23, "B2GP-PLYP-D3(BJ)": 10.35}], "agreement": {"margin": 0.05, "all methods": {"on_each_member's_sign": {"agree": 3, "disagree": 0}, "on_each_pair's_order": {"agree": 1, "disagree": 1, "too_close_to_tell": 1}}, "PBE0-D3(BJ) against ωB97M-V": {"on_each_member's_sign": {"agree": 3, "disagree": 0}, "on_each_pair's_order": {"agree": 3, "disagree": 0}, "mean_difference": 0.35, "mean_absolute_difference_as_percent_of_the_mean_size": 4.4, "mean_absolute_difference_in_changes_between_members_as_percent_of_their_mean_size": 18.9}, "r²SCAN-D4 against ωB97M-V": {"on_each_member's_sign": {"agree": 3, "disagree": 0}, "on_each_pair's_order": {"agree": 1, "disagree": 1, "too_close_to_tell": 1}, "mean_difference": 1.09, "mean_absolute_difference_as_percent_of_the_mean_size": 13.7, "mean_absolute_difference_in_changes_between_members_as_percent_of_their_mean_size": 93.2}, "B2GP-PLYP-D3(BJ) against ωB97M-V": {"on_each_member's_sign": {"agree": 3, "disagree": 0}, "on_each_pair's_order": {"agree": 2, "disagree": 1}, "mean_difference": 1.2, "mean_absolute_difference_as_percent_of_the_mean_size": 15.0, "mean_absolute_difference_in_changes_between_members_as_percent_of_their_mean_size": 283.8}}}, {"quantity": "the threshold at 0 K of dissociative attachment, with the electron on what remains, in eV", "methods_and_checks": ["A threshold is the least energy that an electron has to bring for the parts at rest, with no barrier or resonance calculated, and a negative one means that the step gives out energy. Single points in PySCF, in a triple-zeta basis with diffuse functions (quadruple zeta for CCSD(T)), on ωB97X-D3(BJ) structures, with a shared spin–orbit shift and, unless the value is vertical, zero-point energy. A member may never have been made. Each ion has the lowest form that any start reached. Other isomers weren't searched for, and may lie lower. Thresholds of attachment aren't checked against measurements."], "members": [{"member": "e⁻ + Fe(CO)3(thf) → Fe(CO)3⁻ + THF", "note": "The methods disagree on the spin of Fe(CO)3⁻: the quartet is lower in B2GP-PLYP-D3(BJ), by up to 0.21 eV. The relaxed Fe(CO)3⁻ is taken as the doublet in every method. In the reference determinant of B2GP-PLYP-D3(BJ), Fe(CO)3(thf) is a mixture of spins (⟨S²⟩ is 2.87, against 2.00 for a pure triplet), which makes B2GP-PLYP-D3(BJ) less sure. Its own record has more doubts.", "ωB97M-V": -0.35, "PBE0-D3(BJ)": -0.57, "r²SCAN-D4": -0.78, "B2GP-PLYP-D3(BJ)": -0.85}, {"member": "e⁻ + Ru(CO)3(thf) → Ru(CO)3⁻ + THF", "ωB97M-V": -0.36, "PBE0-D3(BJ)": -0.58, "r²SCAN-D4": -0.67, "B2GP-PLYP-D3(BJ)": -0.54}, {"member": "e⁻ + Ni(CO)3(thf) → Ni(CO)3⁻ + THF", "note": "In the reference determinant of B2GP-PLYP-D3(BJ), Ni(CO)3⁻ is a mixture of spins (⟨S²⟩ is 0.99, against 0.75 for a pure doublet), which makes B2GP-PLYP-D3(BJ) less sure.", "ωB97M-V": -0.52, "PBE0-D3(BJ)": -0.83, "r²SCAN-D4": -0.89, "B2GP-PLYP-D3(BJ)": -0.1}], "agreement": {"margin": 0.05, "all methods": {"on_each_member's_sign": {"agree": 3, "disagree": 0}, "on_each_pair's_order": {"agree": 0, "disagree": 2, "too_close_to_tell": 1}}, "PBE0-D3(BJ) against ωB97M-V": {"on_each_member's_sign": {"agree": 3, "disagree": 0}, "on_each_pair's_order": {"agree": 2, "disagree": 0, "too_close_to_tell": 1}, "mean_difference": -0.25, "mean_absolute_difference_as_percent_of_the_mean_size": 61.0, "mean_absolute_difference_in_changes_between_members_as_percent_of_their_mean_size": 52.9}, "r²SCAN-D4 against ωB97M-V": {"on_each_member's_sign": {"agree": 3, "disagree": 0}, "on_each_pair's_order": {"agree": 2, "disagree": 0, "too_close_to_tell": 1}, "mean_difference": -0.37, "mean_absolute_difference_as_percent_of_the_mean_size": 90.2, "mean_absolute_difference_in_changes_between_members_as_percent_of_their_mean_size": 70.6}, "B2GP-PLYP-D3(BJ) against ωB97M-V": {"on_each_member's_sign": {"agree": 3, "disagree": 0}, "on_each_pair's_order": {"agree": 0, "disagree": 2, "too_close_to_tell": 1}, "mean_difference": -0.0867, "mean_absolute_difference_as_percent_of_the_mean_size": 89.4, "mean_absolute_difference_in_changes_between_members_as_percent_of_their_mean_size": 541.2}}}]}